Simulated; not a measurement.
{"formula": "Sc3Ag8", "space_group": "C2/m", "property": "electric field gradients and quadrupole couplings", "method": {"name": "r²SCAN", "program": "dft", "known_error": "In our tests on 74 crystals, 83 quadrupole couplings of various elements lay typically 10% from the measured ones, and within 25% four times in five, though small ones can be far off."}, "notes": ["The gradients are for atoms at rest. Vzz is the tensor's principal value of largest size. A coupling is the size of eQVzz/h, for the isotope's tabulated quadrupole moment Q (Stone, IAEA, INDC(NDS)-0833, 2021). A site's number counts its element's sites in the structure's order."], "caution": "Some of these results are doubtful; see the notes after them.", "structure": {"cell": {"a": 9.362, "b": 4.051, "c": 10.893, "beta": 104.49}, "sites": [["Sc", "2a", 0, 0, 0], ["Sc", "4i", 0.1033, 0, 0.6428], ["Ag", "4i", 0.1706, 0, 0.2721], ["Ag", "4i", 0.2749, 0, 0.9084], ["Ag", "4i", 0.3674, 0, 0.544], ["Ag", "4i", 0.4493, 0, 0.1778]], "relaxed_in": "r²SCAN", "starting_structure": "a calculated one from the Alexandria database"}, "values": {"sites": {"Sc1": {"Vzz_1e21_V_per_m2": 2.19, "asymmetry": 0.47, "Vzz_axis": "at 44° to its shortest bond (to Ag)", "isotope": "45Sc", "quadrupole_coupling_size_MHz": 11.7, "highest_NQR_line_MHz": 2.44}, "Sc2": {"Vzz_1e21_V_per_m2": 1.13, "asymmetry": 0.2, "Vzz_axis": "at 47° to its shortest bond (to Ag)", "isotope": "45Sc", "quadrupole_coupling_size_MHz": 6.03, "highest_NQR_line_MHz": 1.29}, "Ag1": {"Vzz_1e21_V_per_m2": -1.18, "asymmetry": 0.18}, "Ag2": {"Vzz_1e21_V_per_m2": -3.12, "asymmetry": 0.25}, "Ag3": {"Vzz_1e21_V_per_m2": -3.8, "asymmetry": 0.58}, "Ag4": {"Vzz_1e21_V_per_m2": -4.04, "asymmetry": 0.68}}}, "ground_state": {"method": "r²SCAN", "program": "dft", "energy_above_hull_meV_per_atom": 48, "magnetic_order": "none"}, "notes_on_the_results": {"notes": ["At Ag1, Ag2, Ag3 and Ag4, a coarser mesh of k-points may change the gradient by up to a quarter, or by 0.04 × 10²¹ V/m² where it is small."]}, "run_times": {"this_property": ["r²SCAN single point with electric field gradients, 2 runs (11 atoms): 12 s (480 k-points) and 20 s (960 k-points) on 16 vCPUs (AMD EPYC)."]}}